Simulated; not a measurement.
{"formula": "Lu(IO3)3", "space_group": "P2_1/c", "property": "refractive index and optical absorption", "method": {"name": "r²SCAN by independent particles, moved to HSE06's gap, without excitons, local fields, phonons or spin–orbit coupling", "program": "dft", "known_error": "In our tests on 54 crystals with direct gaps over 1.2 eV, it missed the refractive index measured below the gap by 3% on average, while Abbe numbers were about a quarter too high, and absorption near the edge was often only half the measured."}, "notes": ["Local fields would lower the index and the absorption most for light polarised perpendicular to its layers. In our tests on four layered semiconductors, that index less the one within the layers was 0.2 to 0.6 too high, so a large birefringence may be half the real one, and a small one many times too small or of the wrong sign. If p, d or f levels of I form a band edge, spin–orbit coupling mixes them, which can brighten a weak or forbidden transition, though not one that parity forbids.", "r²SCAN puts lutetium's filled 4f level too high, so it may form the valence top here or mix into it, where a real crystal's doesn't.", "The remaining notes are on the crystal's structure and ground state.", "The gap in r²SCAN is typically 20 to 30% too narrow, by our tests.", "With spin–orbit coupling a gap in r²SCAN is usually too narrow, so it needn't be nearer the real one than the gap without."], "caution": "Some of these results are doubtful; see the notes after them.", "structure": {"cell": {"a": 8.665, "b": 6.14, "c": 16.373, "beta": 114.81}, "sites": [["Lu", "4e", 0.1501, 0.2296, 0.1099], ["I", "4e", 0.0742, 0.206, 0.3581], ["I", "4e", 0.3497, 0.6536, 0.5185], ["I", "4e", 0.4155, 0.5885, 0.801], ["O", "4e", 0.0665, 0.0282, 0.6855], ["O", "4e", 0.0916, 0.585, 0.6698], ["O", "4e", 0.1204, 0.6689, 0.4773], ["O", "4e", 0.1236, 0.1566, 0.4744], ["O", "4e", 0.3459, 0.1838, 0.2577], ["O", "4e", 0.3422, 0.5755, 0.8896], ["O", "4e", 0.346, 0.0502, 0.9359], ["O", "4e", 0.3622, 0.0124, 0.6365], ["O", "4e", 0.3715, 0.0262, 0.1117]], "relaxed_in": "r²SCAN", "starting_structure": "a calculated one from the Materials Project"}, "values": {"refractive_index_at_long_wavelengths": 2.0, "electronic_permittivity": 3.98, "refractive_index_at_589_nm": 2.04, "refractive_index_at_589_nm_by_polarisation": {"along b": 2.0, "at 14° from c": 2.03, "at 39° from a": 2.1}, "birefringence_at_long_wavelengths": 0.095, "birefringence_at_589_nm": 0.104, "abbe_number": 29, "onset_of_direct_absorption_at_1_per_μm_eV": 5.24, "onset_above_band_gap_eV": 0.05, "onset_of_direct_absorption_at_10_per_μm_eV": 5.34, "direct_absorption_at_589_nm_per_μm": 0, "efficiency_of_an_ideal_solar_cell_0.5_μm_thick_by_direct_absorption_percent": 0.0}, "ground_state": {"method": "r²SCAN", "program": "dft", "energy_above_hull_meV_per_atom": 0, "magnetic_order": "none"}, "notes_on_the_results": {"notes": ["Every transition is moved up by 1.02 eV, which makes the least direct gap 5.19 eV, as in HSE06. That is also its band gap, to within 0.02 eV.", "The transition across r²SCAN's least direct gap, at Γ, is weak: its Kane energy 2|p|²/m is 0.73 eV, as a mean over polarisations. The first transition at that point whose mean Kane energy is 1 eV or more lies 0.23 eV higher.", "The polarisations' onsets lie close together: their spread, from where one reaches 1 per μm to where all do, is 0.08 eV.", "Up to 12 eV, the mean ε₂, smoothed by 0.1 eV, has a peak of 5.7 at 6.2 eV.", "Spin–orbit coupling, which is left out, narrows the least direct gap by 0.12 eV, and may move the onsets by as much.", "The onsets share the error of HSE06's gap. In our tests on crystals other than halides to which it gave 4 to 6 eV, HSE06 missed 14 measured band gaps by 0.4 eV on average, nearly always too narrow, and 28 edges of absorption by as much, either way.", "The remaining notes are on the crystal's structure and ground state.", "The ground state's band edges weren't searched for again with spin–orbit coupling, so its gap with that may be too wide."]}, "run_times": {"this_property": ["HSE06 single point with band energies (52 atoms, 9 k-points, bands at 10 k-points): 67 s on 32 vCPUs (AMD EPYC).", "r²SCAN single point with independent-particle optics (52 atoms, 24 k-points, 12-point k-mesh for the optics, 444 bands, k·p interpolation between the k-points): 2.4 min on 16 vCPUs (AMD EPYC).", "r²SCAN single point with independent-particle optics (52 atoms, 24 k-points, 1 k-point for the optics, 112 empty bands): 44 s on 16 vCPUs (AMD EPYC).", "Together these used 86 vCPU-minutes."]}}